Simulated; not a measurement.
{"formula": "MgSe", "space_group": "Fm-3m", "property": "self-trapping of a carrier as a small polaron", "of": {"carrier": "electron"}, "method": {"name": "r²SCAN supercell at one k-point, searched from several distortions in PBEsol, with the carrier's self-interaction avoided by taking its energy from an orbital of the distorted, neutral cell and its forces from a run with a twentieth of it", "program": "VASP 6.6.1, with our DFT code for the permittivities", "known_error": "In 34 cases in oxides and halides, of which only three were free holes, it agreed with measurement on whether a carrier traps itself."}, "notes": ["A starting distortion around a single atom was calculated for Mg, and for no other element.", "The remaining notes are on the crystal's structure and ground state.", "A real form can lie above another if it is made at high pressure or temperature. DFT can also misrank two forms, as r²SCAN puts rutile above anatase, and hcp Co above bcc.", "The gap in r²SCAN is typically 20 to 30% too narrow, by our tests."], "structure": {"cell": {"a": 5.473}, "sites": [["Mg", "4a", 0, 0, 0], ["Se", "4b", 0.5, 0.5, 0.5]], "relaxed_in": "r²SCAN", "starting_structure": "a measured one from the Crystallography Open Database"}, "values": {"trapping_energy_eV": 0.0}, "ground_state": {"method": "r²SCAN", "program": "our DFT code", "energy_above_hull_meV_per_atom": 11, "magnetic_order": "none"}, "notes_on_the_results": {"notes": ["The supercell has 54 atoms, and its images lie 11.6 Å apart. In that cell, at one mean-value k-point, away from Γ, VASP relaxed two starting distortions with PBEsol, in which none bound the electron, and then the likeliest of them with r²SCAN. In r²SCAN, at that k-point, the undistorted cell's lowest empty orbital is 68% on Mg and 32% on Se, counting only what lies within spheres about the atoms, which would miss much of it if it is s-like.", "No self-trapped electron was found. From the likeliest starting structure it spread too far to count as localised in both functionals, even when the forces that it exerts on the atoms were artificially increased. So the trapping energy is given as 0. A large polaron, wider than the cell, isn't ruled out.", "The remaining notes are on the crystal's structure and ground state.", "The crystal lies 11 meV per atom above another structure of this formula, one from the Materials Project in space group P6_3mc."]}, "run_times": {"this_property": ["Our DFT code, r²SCAN single point (2 atoms, 6×6×6 k-mesh): 4 s on 4 vCPUs (AMD EPYC).", "Our DFT code, r²SCAN DFPT Γ-point phonons, permittivity and Born charges with their ground state (2 atoms, 6×6×6 k-mesh, further k-points of its own for the field's response): 9 s on 4 vCPUs (Intel Xeon)."]}}